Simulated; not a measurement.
{"material": "amorphous Pr₂Si₂O₇ on GaP", "family": "amorphous insulators on silicon, germanium and other cubic channels", "design": {"channel": "GaP", "host": "Pr", "guest": "Si", "share": 0.5, "nitrogen": 0}, "what": "one periodic stack of amorphous Pr₂Si₂O₇ and GaP(001), with two interfaces", "formula": "Ga48Pr22O89P40Si22", "method": "A stack is periodic, with two abrupt interfaces on GaP(001), and has no native oxide, interlayer, hydrogen or fixed charge. Both of the channel's faces end in Ga. The insulator has just enough extra anions to take the electrons of the faces' cut bonds. The insulator was melted and quenched between the faces by the learned potential PET-MAD, with every mass set to 25 u, under restraints that keep the channel whole, its back bonds free of anions, the anions apart and the film unpolarised. Then r²SCAN relaxed it for up to about eight steps at one k-point, with the channel's inner planes held, and lined up the two sides by the potentials at their atoms. The insulator's edges are medians over 6 cells of the glass alone, which PET-MAD quenched and r²SCAN relaxed. They are from PBE0 with 1/ε∞ of exact exchange, in one snapshot of PET-MAD's zero-point and 300 K vibrations. The channel's edges are HSE06's at r²SCAN's lattice, with the valence edge raised as spin–orbit coupling raises r²SCAN's. The code is our DFT code, but for the channel's lattice and spin–orbit shift and the glass's ε∞, which are VASP's.", "check_against_measurements": {"summary": "This method failed its check, against internal photoemission from one group on 12 channels and photoemission from seven groups on silicon. Between channels, a change in the insulator's conduction edge over the channel's valence edge was 0.68 eV off (root mean square), where 0.5 was allowed and predicting no change gives 0.70. A change of insulator was 0.69 eV off for electrons, against 0.64, and 0.87 for holes, against 0.92. Without silica, both were about twice as far off as predicting no change. Against internal photoemission, the conduction edges of insulators other than silica lay 0.5 eV too low on silicon, on average, and 0.5 eV too high on germanium. Barriers for holes were 0.7 eV too high on average, and Al₂O₃'s and HfO₂'s on silicon 0.9 to 2.3 eV too high. Nine of the alloy channels weren't compared, SiGe among them. The channel's gap, which the barrier for electrons subtracts, is unchecked, as are the density, the permittivity and the bonds.", "properties": {}}, "known_limit": "Where our DFT code holds a lanthanide's 4f shell in the core, it uses pslibrary's PAW files with an added f projector. That projector was set by agreement with VASP, so a repeat in VASP isn't wholly independent.", "caveats": ["The potential feels no long-range field, and it sets where the ions near the interface end up, and so the interface's dipole. Melting eight pairs again in r²SCAN moved their mean barriers by up to 0.7 eV, and the standard errors leave that out.", "A stack has a gap if r²SCAN gives it over 0.3 eV at its one k-point. The others are averaged in, and the mean is unsound if they are the majority.", "The learned potential treated Pr as La. DFT has Pr with its 4f shell in the core, so the edges leave out any 4f levels.", "By our own rule, a cell is partly crystallised if its cations' strongest Bragg peak is over half a perfect crystal's. Glassy ones have 0.15 to 0.4 of it, and some lie between.", "The hybrid's gaps of these glasses can miss those of real films by about 2 eV either way. Silica's is 9.9 eV against a measured 8.9 (Afanas'ev and Stesmans, 2000)."], "this_stack": {"electron_barrier_ev": 2.041, "hole_barrier_ev": 2.485, "r2scan_gap_at_one_k_point_ev": 2.063}, "mean_of_all_stacks": {"electron_barrier_ev": 2.136, "hole_barrier_ev": 2.391, "percent_with_a_gap": 100.0}, "partly_crystallised": false, "strongest_bragg_peak_of_the_cations": 0.199, "mean_atom_of_the_channel_faces": {"bonds_to_insulator_anions": 2.0, "bonds_to_insulator_cations": 0.062, "bonds_along_the_face": 0.0, "share_with_under_four_bonds": 0.0}, "largest_force_left_ev_angstrom": 0.044, "quench_ps": 13.8, "structure_from_learned_potential": {"lattice_angstrom": [[10.9, 0.0, 0.0], [0.0, 10.9, 0.0], [0.0, 0.0, 32.363]], "sites_fractional": [["Ga", 0.9836, 0.9608, 0.4214], ["Ga", 0.2112, 0.2465, 0.4222], ["Ga", 0.9602, 0.4918, 0.415], ["Ga", 0.2727, 0.7545, 0.4259], ["Ga", 0.4605, 0.981, 0.4204], ["Ga", 0.772, 0.2464, 0.4273], ["Ga", 0.5374, 0.5433, 0.428], ["Ga", 0.7509, 0.7572, 0.4147], ["P", 0.1194, 0.3885, 0.3797], ["P", 0.3571, 0.1286, 0.3816], ["P", 0.1321, 0.8634, 0.3802], ["P", 0.3861, 0.6255, 0.3811], ["P", 0.6291, 0.3745, 0.3877], ["P", 0.8805, 0.1165, 0.3819], ["P", 0.6197, 0.8899, 0.3794], ["P", 0.8632, 0.6265, 0.3723], ["Ga", 0.0001, 0.2488, 0.3381], ["Ga", 0.2455, 0.9963, 0.3369], ["Ga", 0.0037, 0.7493, 0.3359], ["Ga", 0.2558, 0.5055, 0.3378], ["Ga", 0.4997, 0.2521, 0.3408], ["Ga", 0.7513, 0.0055, 0.3371], ["Ga", 0.501, 0.7532, 0.3373], ["Ga", 0.7405, 0.4902, 0.3362], ["P", 0.125, 0.125, 0.2947], ["P", 0.375, 0.375, 0.2947], ["P", 0.125, 0.625, 0.2947], ["P", 0.375, 0.875, 0.2947], ["P", 0.625, 0.125, 0.2947], ["P", 0.875, 0.375, 0.2947], ["P", 0.625, 0.625, 0.2947], ["P", 0.875, 0.875, 0.2947], ["Ga", 0.0, 0.0, 0.2526], ["Ga", 0.25, 0.25, 0.2526], ["Ga", 0.0, 0.5, 0.2526], ["Ga", 0.25, 0.75, 0.2526], ["Ga", 0.5, 0.0, 0.2526], ["Ga", 0.75, 0.25, 0.2526], ["Ga", 0.5, 0.5, 0.2526], ["Ga", 0.75, 0.75, 0.2526], ["P", 0.125, 0.375, 0.2105], ["P", 0.375, 0.125, 0.2105], ["P", 0.125, 0.875, 0.2105], ["P", 0.375, 0.625, 0.2105], ["P", 0.625, 0.375, 0.2105], ["P", 0.875, 0.125, 0.2105], ["P", 0.625, 0.875, 0.2105], ["P", 0.875, 0.625, 0.2105], ["Ga", 0.0, 0.25, 0.1684], ["Ga", 0.25, 0.0, 0.1684], ["Ga", 0.0, 0.75, 0.1684], ["Ga", 0.25, 0.5, 0.1684], ["Ga", 0.5, 0.25, 0.1684], ["Ga", 0.75, 0.0, 0.1684], ["Ga", 0.5, 0.75, 0.1684], ["Ga", 0.75, 0.5, 0.1684], ["P", 0.125, 0.125, 0.1263], ["P", 0.375, 0.375, 0.1263], ["P", 0.125, 0.625, 0.1263], ["P", 0.375, 0.875, 0.1263], ["P", 0.625, 0.125, 0.1263], ["P", 0.875, 0.375, 0.1263], ["P", 0.625, 0.625, 0.1263], ["P", 0.875, 0.875, 0.1263], ["Ga", 0.0015, 0.9979, 0.0845], ["Ga", 0.2575, 0.2423, 0.0854], ["Ga", 0.0043, 0.4993, 0.086], ["Ga", 0.2525, 0.7534, 0.0813], ["Ga", 0.5013, 0.9951, 0.0824], ["Ga", 0.7524, 0.2438, 0.086], ["Ga", 0.4966, 0.5041, 0.0849], ["Ga", 0.7583, 0.7418, 0.0846], ["P", 0.1323, 0.3723, 0.0474], ["P", 0.3769, 0.1238, 0.0366], ["P", 0.1295, 0.8892, 0.0387], ["P", 0.3724, 0.6187, 0.0379], ["P", 0.6309, 0.3769, 0.0484], ["P", 0.8722, 0.1186, 0.0427], ["P", 0.6271, 0.857, 0.0428], ["P", 0.8914, 0.6215, 0.0416], ["Ga", 0.993, 0.2678, 0.008], ["Ga", 0.1968, 0.0577, 0.995], ["Ga", 0.0115, 0.7561, 0.9984], ["Ga", 0.2708, 0.4577, 0.0006], ["Ga", 0.5053, 0.2723, 0.0043], ["Ga", 0.7764, 0.9594, 0.0044], ["Ga", 0.5267, 0.7087, 0.9979], ["Ga", 0.7649, 0.4845, 0.0063], ["O", 0.1954, 0.6747, 0.4686], ["O", 0.781, 0.1356, 0.7589], ["Si", 0.6147, 0.1035, 0.5011], ["Pr", 0.6209, 0.796, 0.6395], ["O", 0.4686, 0.0922, 0.8125], ["O", 0.8972, 0.3522, 0.447], ["O", 0.2548, 0.8249, 0.6988], ["O", 0.8168, 0.2992, 0.8161], ["Si", 0.7008, 0.9837, 0.8558], ["O", 0.6605, 0.4846, 0.7789], ["O", 0.8855, 0.7729, 0.875], ["O", 0.401, 0.8369, 0.6103], ["Pr", 0.0736, 0.6114, 0.8178], ["O", 0.8749, 0.8394, 0.9791], ["Si", 0.3485, 0.7042, 0.595], ["O", 0.3078, 0.3003, 0.4667], ["O", 0.4739, 0.4267, 0.6698], ["O", 0.1691, 0.4558, 0.9543], ["O", 0.6118, 0.1924, 0.5438], ["O", 0.4319, 0.2082, 0.8888], ["O", 0.3755, 0.6646, 0.7427], ["O", 0.2481, 0.2058, 0.7804], ["O", 0.46, 0.5441, 0.4778], ["O", 0.8375, 0.8021, 0.6186], ["O", 0.287, 0.907, 0.8742], ["Si", 0.8609, 0.2561, 0.7705], ["O", 0.5966, 0.2345, 0.9568], ["Pr", 0.0137, 0.6609, 0.6332], ["O", 0.2683, 0.0108, 0.9453], ["O", 0.9085, 0.632, 0.5674], ["O", 0.0086, 0.7644, 0.705], ["Pr", 0.9115, 0.9719, 0.7721], ["O", 0.948, 0.303, 0.8849], ["O", 0.5142, 0.8034, 0.951], ["O", 0.0681, 0.9471, 0.4731], ["O", 0.0059, 0.2062, 0.7759], ["O", 0.4773, 0.1277, 0.4782], ["O", 0.1151, 0.558, 0.8859], ["Si", 0.4999, 0.2485, 0.5714], ["Pr", 0.5388, 0.431, 0.9164], ["O", 0.2947, 0.6222, 0.8238], ["Pr", 0.2768, 0.0043, 0.6419], ["O", 0.7891, 0.8694, 0.7229], ["O", 0.5552, 0.2857, 0.7497], ["Pr", 0.7229, 0.6573, 0.8197], ["O", 0.8734, 0.5166, 0.8442], ["Si", 0.3989, 0.6102, 0.7887], ["O", 0.7116, 0.9354, 0.8094], ["Si", 0.9435, 0.4202, 0.4923], ["O", 0.6139, 0.8906, 0.8818], ["Pr", 0.816, 0.3856, 0.5944], ["O", 0.3895, 0.9079, 0.7624], ["O", 0.7061, 0.0069, 0.955], ["Si", 0.1026, 0.0827, 0.4921], ["O", 0.0567, 0.9323, 0.9099], ["Pr", 0.4225, 0.7349, 0.8768], ["O", 0.0899, 0.1645, 0.45], ["O", 0.5223, 0.3889, 0.5868], ["Si", 0.352, 0.1903, 0.4968], ["Pr", 0.6945, 0.4357, 0.7016], ["O", 0.7168, 0.1568, 0.4707], ["O", 0.6653, 0.523, 0.6334], ["Si", 0.8622, 0.739, 0.7243], ["O", 0.6688, 0.2557, 0.6539], ["Pr", 0.0235, 0.2821, 0.6757], ["Si", 0.8441, 0.3785, 0.8581], ["Si", 0.1938, 0.9925, 0.9014], ["O", 0.6477, 0.666, 0.4475], ["Pr", 0.3525, 0.2979, 0.7118], ["O", 0.4482, 0.6098, 0.6182], ["O", 0.8403, 0.0045, 0.8764], ["Si", 0.1287, 0.83, 0.7284], ["Pr", 0.2772, 0.5088, 0.5064], ["O", 0.1471, 0.373, 0.7348], ["Pr", 0.7284, 0.7559, 0.9295], ["O", 0.8639, 0.3574, 0.9819], ["O", 0.2508, 0.0857, 0.5038], ["O", 0.0849, 0.41, 0.5055], ["O", 0.0857, 0.1701, 0.9727], ["O", 0.3687, 0.6812, 0.5458], ["O", 0.1522, 0.7668, 0.7721], ["Pr", 0.1535, 0.3232, 0.8886], ["O", 0.7992, 0.6341, 0.6979], ["O", 0.6488, 0.5847, 0.9757], ["Si", 0.5816, 0.1366, 0.6496], ["O", 0.3261, 0.6073, 0.9233], ["O", 0.1763, 0.1157, 0.8742], ["Pr", 0.0012, 0.7482, 0.4951], ["O", 0.0306, 0.9233, 0.8305], ["O", 0.8672, 0.3486, 0.7322], ["O", 0.0961, 0.9578, 0.6228], ["O", 0.5446, 0.3259, 0.832], ["O", 0.9618, 0.4606, 0.6435], ["O", 0.1183, 0.3862, 0.8179], ["Si", 0.5121, 0.186, 0.8475], ["Pr", 0.9294, 0.0254, 0.5891], ["Si", 0.5229, 0.484, 0.6268], ["O", 0.1092, 0.6914, 0.9578], ["O", 0.3798, 0.2556, 0.5415], ["O", 0.5136, 0.6835, 0.8089], ["O", 0.1036, 0.9744, 0.737], ["Pr", 0.5034, 0.0313, 0.9347], ["O", 0.3933, 0.8575, 0.4505], ["Pr", 0.5819, 0.0242, 0.748], ["O", 0.2214, 0.198, 0.6688], ["Si", 0.132, 0.2983, 0.7776], ["O", 0.8771, 0.8367, 0.4416], ["O", 0.5064, 0.8339, 0.7001], ["Si", 0.8165, 0.7503, 0.5709], ["Si", 0.3852, 0.8047, 0.726], ["O", 0.6141, 0.9604, 0.5101], ["O", 0.8882, 0.7125, 0.7735], ["O", 0.4867, 0.1165, 0.6892], ["O", 0.6702, 0.7286, 0.5657], ["Si", 0.1777, 0.5893, 0.9299], ["O", 0.0241, 0.1081, 0.5324], ["O", 0.7296, 0.3656, 0.8911], ["Si", 0.5516, 0.3871, 0.7857], ["O", 0.4765, 0.1608, 0.6112], ["O", 0.8444, 0.3914, 0.5266], ["O", 0.6418, 0.1202, 0.867], ["Pr", 0.2442, 0.0043, 0.8046], ["O", 0.4035, 0.3808, 0.9767], ["Si", 0.9574, 0.9025, 0.8731], ["Pr", 0.8037, 0.1979, 0.9325], ["O", 0.6102, 0.6156, 0.8868], ["O", 0.9391, 0.5586, 0.4686], ["O", 0.2099, 0.6689, 0.6077], ["O", 0.6506, 0.0084, 0.6407], ["O", 0.4217, 0.4629, 0.7798], ["O", 0.8736, 0.8545, 0.5408], ["Pr", 0.5386, 0.7573, 0.5061], ["O", 0.9169, 0.2155, 0.6201]]}, "structure_after_r2scan": {"lattice_angstrom": [[10.9, 0.0, 0.0], [0.0, 10.9, 0.0], [0.0, 0.0, 32.363]], "sites_fractional": [["Ga", 0.9845, 0.9644, 0.421], ["Ga", 0.2073, 0.2493, 0.4213], ["Ga", 0.9608, 0.4983, 0.4154], ["Ga", 0.27, 0.7571, 0.426], ["Ga", 0.4612, 0.9867, 0.4235], ["Ga", 0.7745, 0.2514, 0.4267], ["Ga", 0.537, 0.5447, 0.4269], ["Ga", 0.7503, 0.7604, 0.4144], ["P", 0.1176, 0.3921, 0.379], ["P", 0.3559, 0.1292, 0.3818], ["P", 0.1318, 0.8661, 0.3797], ["P", 0.3848, 0.6279, 0.3805], ["P", 0.6295, 0.3762, 0.3872], ["P", 0.8805, 0.1187, 0.3815], ["P", 0.6177, 0.894, 0.3799], ["P", 0.8626, 0.6292, 0.3717], ["Ga", 0.0002, 0.2497, 0.3381], ["Ga", 0.247, 0.9975, 0.337], ["Ga", 0.0044, 0.7505, 0.3359], ["Ga", 0.2567, 0.5065, 0.3377], ["Ga", 0.4994, 0.2519, 0.3412], ["Ga", 0.7511, 0.0059, 0.3373], ["Ga", 0.5016, 0.7553, 0.3378], ["Ga", 0.7409, 0.4908, 0.3362], ["P", 0.125, 0.125, 0.2947], ["P", 0.375, 0.375, 0.2947], ["P", 0.125, 0.625, 0.2947], ["P", 0.375, 0.875, 0.2947], ["P", 0.625, 0.125, 0.2947], ["P", 0.875, 0.375, 0.2947], ["P", 0.625, 0.625, 0.2947], ["P", 0.875, 0.875, 0.2947], ["Ga", 0.0, 0.0, 0.2526], ["Ga", 0.25, 0.25, 0.2526], ["Ga", 0.0, 0.5, 0.2526], ["Ga", 0.25, 0.75, 0.2526], ["Ga", 0.5, 0.0, 0.2526], ["Ga", 0.75, 0.25, 0.2526], ["Ga", 0.5, 0.5, 0.2526], ["Ga", 0.75, 0.75, 0.2526], ["P", 0.125, 0.375, 0.2105], ["P", 0.375, 0.125, 0.2105], ["P", 0.125, 0.875, 0.2105], ["P", 0.375, 0.625, 0.2105], ["P", 0.625, 0.375, 0.2105], ["P", 0.875, 0.125, 0.2105], ["P", 0.625, 0.875, 0.2105], ["P", 0.875, 0.625, 0.2105], ["Ga", 0.0, 0.25, 0.1684], ["Ga", 0.25, 0.0, 0.1684], ["Ga", 0.0, 0.75, 0.1684], ["Ga", 0.25, 0.5, 0.1684], ["Ga", 0.5, 0.25, 0.1684], ["Ga", 0.75, 0.0, 0.1684], ["Ga", 0.5, 0.75, 0.1684], ["Ga", 0.75, 0.5, 0.1684], ["P", 0.125, 0.125, 0.1263], ["P", 0.375, 0.375, 0.1263], ["P", 0.125, 0.625, 0.1263], ["P", 0.375, 0.875, 0.1263], ["P", 0.625, 0.125, 0.1263], ["P", 0.875, 0.375, 0.1263], ["P", 0.625, 0.625, 0.1263], ["P", 0.875, 0.875, 0.1263], ["Ga", 0.0011, 0.9981, 0.0837], ["Ga", 0.2556, 0.2437, 0.0845], ["Ga", 0.003, 0.5002, 0.0854], ["Ga", 0.2511, 0.7547, 0.0808], ["Ga", 0.5005, 0.995, 0.0816], ["Ga", 0.7519, 0.2444, 0.0854], ["Ga", 0.4963, 0.5043, 0.0844], ["Ga", 0.7575, 0.7425, 0.0838], ["P", 0.1288, 0.3724, 0.0458], ["P", 0.3743, 0.1239, 0.0351], ["P", 0.1279, 0.8896, 0.0369], ["P", 0.3696, 0.6188, 0.0373], ["P", 0.6307, 0.378, 0.0471], ["P", 0.8713, 0.1184, 0.0415], ["P", 0.6266, 0.8573, 0.0415], ["P", 0.8911, 0.6228, 0.0399], ["Ga", 0.9896, 0.2676, 0.0054], ["Ga", 0.1943, 0.058, 0.9925], ["Ga", 0.0116, 0.7563, 0.9951], ["Ga", 0.2682, 0.4583, 0.9992], ["Ga", 0.503, 0.2735, 0.003], ["Ga", 0.7761, 0.9597, 0.0021], ["Ga", 0.5208, 0.7127, 0.9964], ["Ga", 0.7626, 0.4869, 0.0039], ["O", 0.1887, 0.676, 0.4674], ["O", 0.7706, 0.1425, 0.7553], ["Si", 0.6131, 0.1061, 0.498], ["Pr", 0.618, 0.807, 0.6393], ["O", 0.4527, 0.1033, 0.8132], ["O", 0.8965, 0.3594, 0.4462], ["O", 0.2431, 0.8301, 0.6982], ["O", 0.8099, 0.3022, 0.8132], ["Si", 0.6864, 0.9933, 0.8547], ["O", 0.6514, 0.4864, 0.7766], ["O", 0.8664, 0.782, 0.8727], ["O", 0.3984, 0.8415, 0.6083], ["Pr", 0.0712, 0.6052, 0.816], ["O", 0.8729, 0.838, 0.9763], ["Si", 0.3505, 0.7071, 0.593], ["O", 0.3051, 0.3089, 0.4646], ["O", 0.4671, 0.4308, 0.667], ["O", 0.171, 0.4531, 0.9515], ["O", 0.6068, 0.189, 0.5417], ["O", 0.4166, 0.2234, 0.889], ["O", 0.374, 0.675, 0.7409], ["O", 0.2407, 0.204, 0.7747], ["O", 0.4574, 0.5474, 0.4757], ["O", 0.8344, 0.8161, 0.6167], ["O", 0.2749, 0.9049, 0.8703], ["Si", 0.8542, 0.2599, 0.7675], ["O", 0.5896, 0.235, 0.9549], ["Pr", 0.0181, 0.681, 0.6287], ["O", 0.2631, 0.0099, 0.942], ["O", 0.9133, 0.6577, 0.5625], ["O", 0.9998, 0.757, 0.7025], ["Pr", 0.8916, 0.9739, 0.7693], ["O", 0.9401, 0.3021, 0.8827], ["O", 0.504, 0.8083, 0.9496], ["O", 0.0709, 0.9486, 0.4721], ["O", 0.9989, 0.2098, 0.7725], ["O", 0.4782, 0.138, 0.4739], ["O", 0.1137, 0.5589, 0.8843], ["Si", 0.4977, 0.2515, 0.5692], ["Pr", 0.5334, 0.4428, 0.9171], ["O", 0.29, 0.6302, 0.8222], ["Pr", 0.275, 0.9997, 0.6427], ["O", 0.7851, 0.8723, 0.7176], ["O", 0.5411, 0.2873, 0.749], ["Pr", 0.7182, 0.6553, 0.8193], ["O", 0.8711, 0.5165, 0.8416], ["Si", 0.3935, 0.6184, 0.7869], ["O", 0.6953, 0.9505, 0.8076], ["Si", 0.939, 0.4287, 0.4923], ["O", 0.5991, 0.9, 0.8807], ["Pr", 0.8133, 0.3884, 0.5949], ["O", 0.3764, 0.9186, 0.7613], ["O", 0.7021, 0.0063, 0.953], ["Si", 0.1065, 0.0838, 0.4911], ["O", 0.0467, 0.9344, 0.9068], ["Pr", 0.419, 0.7404, 0.8743], ["O", 0.0867, 0.1664, 0.4491], ["O", 0.5227, 0.3923, 0.584], ["Si", 0.3528, 0.1984, 0.4937], ["Pr", 0.6833, 0.438, 0.7009], ["O", 0.7189, 0.161, 0.4694], ["O", 0.6657, 0.5205, 0.6321], ["Si", 0.8516, 0.7395, 0.7222], ["O", 0.6634, 0.2621, 0.6512], ["Pr", 0.0219, 0.3019, 0.6731], ["Si", 0.8375, 0.3791, 0.856], ["Si", 0.1858, 0.9919, 0.8985], ["O", 0.6465, 0.6678, 0.4462], ["Pr", 0.3443, 0.3025, 0.7085], ["O", 0.4551, 0.6162, 0.6152], ["O", 0.8274, 0.0138, 0.8746], ["Si", 0.116, 0.8251, 0.7278], ["Pr", 0.2734, 0.5144, 0.5052], ["O", 0.1426, 0.3805, 0.7331], ["Pr", 0.7165, 0.7668, 0.9284], ["O", 0.8591, 0.3566, 0.9793], ["O", 0.2569, 0.0881, 0.4991], ["O", 0.0809, 0.4175, 0.5042], ["O", 0.0852, 0.1725, 0.9699], ["O", 0.3675, 0.6843, 0.5435], ["O", 0.1433, 0.7567, 0.77], ["Pr", 0.1465, 0.3222, 0.8877], ["O", 0.7802, 0.6346, 0.6983], ["O", 0.6448, 0.5875, 0.9729], ["Si", 0.5751, 0.1432, 0.6477], ["O", 0.3307, 0.5999, 0.9193], ["O", 0.1697, 0.1154, 0.8711], ["Pr", 0.9959, 0.755, 0.4956], ["O", 0.0139, 0.9298, 0.8275], ["O", 0.8612, 0.3521, 0.7287], ["O", 0.0969, 0.9334, 0.6203], ["O", 0.5317, 0.3353, 0.831], ["O", 0.9645, 0.4748, 0.638], ["O", 0.1173, 0.3843, 0.8161], ["Si", 0.4966, 0.1975, 0.8481], ["Pr", 0.9369, 0.0283, 0.5894], ["Si", 0.5227, 0.4865, 0.6245], ["O", 0.118, 0.6914, 0.9564], ["O", 0.3795, 0.2624, 0.5385], ["O", 0.5095, 0.6887, 0.8076], ["O", 0.0865, 0.9674, 0.7381], ["Pr", 0.496, 0.0381, 0.9333], ["O", 0.3925, 0.857, 0.4499], ["Pr", 0.5621, 0.0478, 0.7505], ["O", 0.2122, 0.1992, 0.6659], ["Si", 0.127, 0.2992, 0.7748], ["O", 0.8791, 0.8388, 0.4401], ["O", 0.4915, 0.8509, 0.6969], ["Si", 0.8131, 0.7696, 0.5687], ["Si", 0.3764, 0.8159, 0.7249], ["O", 0.6056, 0.9613, 0.5019], ["O", 0.876, 0.7212, 0.7721], ["O", 0.4792, 0.1264, 0.6873], ["O", 0.668, 0.7416, 0.5638], ["Si", 0.1812, 0.5873, 0.9276], ["O", 0.0351, 0.1088, 0.5327], ["O", 0.7216, 0.37, 0.8885], ["Si", 0.5396, 0.3925, 0.7842], ["O", 0.4698, 0.1666, 0.6092], ["O", 0.8388, 0.4004, 0.5262], ["O", 0.6257, 0.1287, 0.8677], ["Pr", 0.2239, 0.0071, 0.8026], ["O", 0.4045, 0.3863, 0.9765], ["Si", 0.9433, 0.9095, 0.8706], ["Pr", 0.7921, 0.2025, 0.93], ["O", 0.6076, 0.625, 0.8849], ["O", 0.933, 0.5668, 0.4682], ["O", 0.2138, 0.6655, 0.6055], ["O", 0.6419, 0.0151, 0.6377], ["O", 0.4124, 0.4706, 0.7767], ["O", 0.8662, 0.8769, 0.5388], ["Pr", 0.5358, 0.756, 0.5042], ["O", 0.9148, 0.2183, 0.6195]]}, "definitions": "The barrier for holes is the channel's valence edge less the insulator's, and that for electrons is the insulator's conduction edge less the channel's. By our own rule, the glass's valence edge passes over one filled level for every 20 anions, which in oxides usually puts it 0.2 to 0.7 eV under the highest, and with nitrogen can put it further. Its conduction edge passes over up to as many empty levels that are spread over fewer than ten atoms.", "run_times": ["r²SCAN and HSE06 on the channel's crystal in our DFT code (8 atoms): 15 s on 16 vCPUs (AMD EPYC).", "melt, quench and vibrations of the glass with PET-MAD, 6 runs (99 atoms): 2,233 to 3,428 s each on 4 vCPUs (AMD EPYC).", "r²SCAN relaxation of the glass in our DFT code, 6 runs (99 atoms): 174 to 683 s each on 16 vCPUs (AMD EPYC, Intel Xeon).", "levels of the glass in our DFT code, once with HSE06 and twice with dielectric-dependent PBE0, 6 runs (99 atoms): 172 to 386 s each on 16 vCPUs (AMD EPYC, Intel Xeon).", "melt and quench of the insulator on the channel with PET-MAD, 10 runs (221 atoms): 524 to 1,483 s each on 16 vCPUs (AMD EPYC, Intel Xeon).", "r²SCAN relaxation of the stack in our DFT code, 10 runs (221 atoms): 180 to 525 s each on 16 vCPUs (AMD EPYC, Intel Xeon)."]}